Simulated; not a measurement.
{"molecule": "BF3(NHMe2)", "what": "The cross section and rate for the ionisation of (dimethylamine)trifluoroboron by electrons, with its polarisability, in the gas", "formula": "C2H7BF3N", "ligands": {"NHMe2": "dimethylamine"}, "about": "Each species is calculated as one molecule in vacuum, in its lowest form found. Molecules are chosen to fill series, and some have never been made.", "series": ["The ions of MF3(NHMe2), in the gas", "The ions of B(NHMe2)X3, in the gas", "The ions of BF3L (L neutral), in the gas"], "method": {"structure": "The lowest form found of the neutral, a singlet, from starts that the learned potential OrbMol-v2 proposed. It was relaxed in ωB97X-D3(BJ), in PySCF.", "cross_section": "The binary-encounter-Bethe (BEB) model of Kim and Rudd (Phys. Rev. A 50, 3954), a formula with no fitted constant, on the binding and kinetic energies of Hartree–Fock orbitals from PySCF 2.15.1. Those are in def2-TZVP. The level with the largest share (96%) of the orbital that ωB97X-D3(BJ)'s ion lacks is moved to ωB97M-V's vertical ionisation energy, as is any that lies above that, and the others keep Hartree–Fock's energies, which are often too deep. The rates depend strongly on those levels, so they're rougher than the peak. It's the total over all the ions that a collision gives, but leaves out excitation followed by autoionisation. Orbitals of like energies are listed together.", "on_G₀W₀'s_levels": "The same sum, on ωB97X-D3(BJ)'s orbitals in that basis, with their binding energies from PySCF's G₀W₀ (density-fitted, by analytic continuation), and with no level moved. Each estimates a band of the photoelectron spectrum, without spin–orbit coupling, though beyond about 20 eV a real band often breaks up into satellites. Levels that DFT puts deeper than 40 eV only keep DFT's energies, and are marked so. A level's make-up is Löwdin's, in the free atoms' orbitals.", "dipole_and_polarisability": "ωB97M-V without its VV10 term, in PySCF, with all electrons in x2c-TZVPPall and diffuse functions. The polarisability is the electronic part alone, from the dipole in small static fields."}, "checks_against_measurements": ["On 13 measured peak cross sections of main-group molecules (etchants, CO2 and halides of Si, Ga, Ge and Sn), BEB on Hartree–Fock's levels is off by a mean of 1.54 Å² (20.6%), and it misses the limits that were set beforehand (20% in values, 50% in their differences, and 85% of those with the right sign). Its mean signed error is -9.8%, and its largest is 3.71 Å². Its differences between related molecules are 38% off, and 10 of the 11 that are clearly not zero have the right sign. On those 13, BEB on G₀W₀'s levels is off by 22.7%, and misses the limits too. On 7 more (alcohols, oxides of nitrogen and C2H2), which are too few to judge, the two are off by 12.5% and 20.6%, or 16.1% and 19.5% with a rough value for SiMe4.", "The rates, and the cross sections away from the peak, aren't checked.", "On 240 measured photoelectron bands up to 20 eV, of 50 small closed-shell molecules with no metal (matched in order), G₀W₀ is off by a mean of 0.24 eV (1.6%) and at most 1.0 eV, which passes the limit of 3% that was set beforehand. On 58 measured first bands of closed shells, many with heavy atoms, G₀W₀ is off by a mean of 0.15 eV (1.3%) and at most 0.5 eV, which passes the limit of 3% that was set beforehand. Radicals' aren't checked.", "On 16 measured polarisabilities (of hydrides, halides, three metallocenes and OsO4), ωB97M-V is off by a mean of 0.31 Å³ (3.6%), which passes the limit of 6% that was set beforehand, as do its trends. It had no case like this one, so this counts as unchecked."], "doubts": ["Some of these results are doubtful; see the notes after them."], "vertical_ionisation_energy_eV": {"ωB97M-V": 12.11, "PBE0-D3(BJ)": 11.82, "r²SCAN-D4": 11.45, "B2GP-PLYP-D3(BJ)": 12.24, "CCSD(T)": 12.47}, "Hartree–Fock_orbitals_[binding_eV,kinetic_eV,electrons]": [[13.8, 53.2, 2, "moved to the ionisation energy"], [15.2, 40.5, 2], [15.5, 34.4, 2], [15.7, 82.4, 2], [16.0, 54.6, 2], [16.2, 86.9, 2], [16.3, 62.8, 2], [16.8, 75.8, 4], [17.1, 62.6, 2], [17.9, 46.6, 2], [19.1, 65.3, 2], [19.4, 71.8, 2], [19.7, 51.1, 2], [20.3, 53.1, 2], [21.6, 61.1, 2], [25.3, 38.5, 2], [27.2, 37.5, 2], [35.2, 48.5, 2], [42.0, 105.0, 4], [43.2, 97.4, 2], [209.5, 296.9, 2], [307.3, 435.9, 4], [425.9, 601.9, 2], [714.2, 1013.3, 6]], "BEB_cross_section_Å²": {"15 eV": 0.18, "20 eV": 1.59, "30 eV": 5.22, "50 eV": 9.15, "70 eV": 10.6, "100 eV": 11.2, "200 eV": 9.84, "500 eV": 6.26, "1000 eV": 3.93}, "its_peak": {"eV": 101, "Å²": 11.2}, "BEB_rate_coefficient_for_Maxwellian_electrons_m³_per_s": {"kT = 2 eV": {"value": 4e-17, "with_the_methods'_highest_and_lowest_ionisation_energies": [3.6e-17, 5.1e-17]}, "kT = 3 eV": {"value": 5.8e-16, "with_the_methods'_highest_and_lowest_ionisation_energies": [5.5e-16, 6.6e-16]}, "kT = 5 eV": {"value": 6.3e-15, "with_the_methods'_highest_and_lowest_ionisation_energies": [6.1e-15, 6.7e-15]}, "kT = 10 eV": {"value": 4.9e-14, "with_the_methods'_highest_and_lowest_ionisation_energies": [4.9e-14, 5.1e-14]}}, "on_G₀W₀'s_levels": {"G₀W₀_levels_[binding_eV,kinetic_eV,electrons,make-up]": [[12.7, 64.1, 2, "37% F 2p, 36% N 2p"], [13.6, 92.4, 2, "99% F 2p"], [14.1, 86.6, 4, "94% F 2p"], [14.7, 36.9, 2, "51% C 2p, 31% H 1s"], [14.7, 81.2, 4, "92% F 2p"], [14.9, 41.6, 2, "35% C 2p, 33% H 1s"], [15.4, 32.4, 2, "56% C 2p, 34% H 1s"], [15.6, 51.2, 2, "40% F 2p, 29% C 2p"], [16.7, 60.3, 2, "51% F 2p, 21% C 2p"], [17.3, 73.2, 2, "81% F 2p"], [17.5, 52.4, 2, "36% F 2p, 25% C 2p"], [18.1, 58.8, 2, "54% F 2p"], [18.6, 46.7, 2, "26% C 2p, 24% N 2p"], [19.5, 45.9, 2, "38% N 2p, 21% F 2p"], [22.9, 39.2, 2, "34% H 1s, 30% C 2s"], [24.5, 38.8, 2, "47% C 2s, 29% H 1s"], [30.6, 49.8, 2, "48% N 2s"], [36.0, 105.7, 4, "85% F 2s"], [37.2, 96.3, 2, "77% F 2s"], [188.8, 296.5, 2, "99% B 1s", "DFT's"], [281.2, 435.5, 4, "99% C 1s", "DFT's"], [394.7, 601.4, 2, "100% N 1s", "DFT's"], [672.5, 1012.8, 6, "100% F 1s", "DFT's"]], "BEB_cross_section_Å²": {"15 eV": 0.25, "20 eV": 2.37, "30 eV": 6.55, "50 eV": 10.8, "70 eV": 12.4, "100 eV": 12.8, "200 eV": 11.1, "500 eV": 7.01, "1000 eV": 4.38}, "its_peak": {"eV": 96, "Å²": 12.8}, "BEB_rate_coefficient_for_Maxwellian_electrons_m³_per_s": {"kT = 2 eV": 5.6e-17, "kT = 3 eV": 8.2e-16, "kT = 5 eV": 8.5e-15, "kT = 10 eV": 6.2e-14}, "agreement": "Its first level, at 12.66 eV, is 5% above ωB97M-V's vertical ionisation energy. Its peak is 15% above that on Hartree–Fock's levels, and its rate at kT = 3 eV is 41% above theirs."}, "in_ωB97M-V": {"dipole_moment_D": 6.21, "mean_polarisability_Å³": 7.54}, "atoms_in_ωB97X-D3(BJ)_Å": "B 0.000 0.000 0.000; F 0.236 -1.241 -0.554; F -0.888 0.770 -0.725; F -0.295 -0.041 1.349; C 1.858 1.029 -1.499; N 1.444 0.817 -0.094; C 2.500 0.153 0.703; H 2.014 0.046 -1.962; H 2.789 1.615 -1.543; H 1.054 1.550 -2.031; H 1.245 1.724 0.326; H 2.153 0.050 1.738; H 2.670 -0.846 0.282; H 3.433 0.736 0.669", "notes_on_the_results": {"doubts": ["ωB97M-V is 0.36 eV from CCSD(T) for the vertical ionisation energy, so the main value is unsure."]}, "run_times": ["ωB97X-D3(BJ) relaxations of a neutral species, with its vibrations, and its single points in four functionals and with spin–orbit coupling, and its ions at that structure, its Hartree–Fock orbitals and its dipole in small fields, in PySCF (14 atoms): 461 s on 8 vCPUs (Intel Xeon).", "ωB97X-D3(BJ) single points of a neutral and its cation, with the neutral's Hartree–Fock orbitals and G0W0 levels, in PySCF (14 atoms): 57 s on 4 vCPUs (Intel Xeon)."]}